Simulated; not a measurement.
{"formula": "Sc3Pd4Cu", "space_group": "R-3m", "property": "optical response and colour of a metal", "method": {"name": "r²SCAN", "program": "dft", "known_error": "In our tests on 21 metals, its reflectance near 633 nm missed the measured one by 4 percentage points in the median, but by 19 to 28 in copper, TiN and AuAl₂, and in an earlier test by 38 in VN."}, "notes": ["The spectrum is that of independent particles, without local fields or spin–orbit coupling. The free electrons' damping isn't calculated, but taken as 0.1 eV. The transitions between bands are smeared by 0.1 eV, and their lifetimes, which would smooth peaks and dips, are left out.", "A reflectance is a flat surface's at normal incidence, and the colour is that of its mirror reflection in daylight. They and ε are means over polarisations. The film is free-standing and has that mean ε, and the sunlight is AM1.5G. The sphere is far smaller than the wavelength, and a value for a range is a mean over photon energy.", "The lowest plasmon is taken as the first energy at which ε₁ rises through zero with an ε₂ under 2, or under 5 if that zero is sharp. The strongest peak of energy loss can lie far higher. Over 8 eV ε₁ often grazes zero, so the plasmon can be many eV wide, and another zero could have counted. Its energy hasn't been tested against measurement."], "structure": {"cell": {"a": 4.556, "c": 22.16}, "sites": [["Sc", "3a", 0, 0, 0], ["Sc", "6c", 0, 0, 0.2412], ["Pd", "6c", 0, 0, 0.121], ["Pd", "6c", 0, 0, 0.3755], ["Cu", "3b", 0, 0, 0.5]], "relaxed_in": "r²SCAN", "starting_structure": "a calculated one from the Alexandria database"}, "values": {"unscreened_plasma_energy_of_free_electrons_eV": 5.29, "least_unscreened_plasma_energy_over_polarisations_eV": 5.16, "polarisation_of_plasmon_and_onset": "none, as they are those of the mean ε", "lowest_plasmon_eV": 10.5, "interband_onset_eV": null, "reflectance_percent": {"450 nm": 36, "550 nm": 39, "633 nm": 42, "650 nm": 44}, "permittivity_at_633_nm": {"ε1": -1.3, "ε2": 8.5}, "interband_ε2": {"0.5 eV": 98, "0.75 eV": 30, "1 eV": 14, "1.25 eV": 11, "1.5 eV": 8.5, "2 eV": 8.4, "3 eV": 8.5, "5 eV": 11}, "plasmonic_quality_−ε1/ε2_at_633_nm": 0.16, "colour_CIELAB": {"L*": 69, "a*": 1, "b*": 4, "C*": 4}, "sunlight_absorbed_by_an_opaque_piece_percent": 39, "daylight_through_a_10_nm_film_percent": 44, "width_of_hyperbolic_range_eV": 0.0, "absorption_of_a_small_sphere_in_water_um2_per_um3": {"400 to 700 nm": 24, "700 to 1350 nm": 7.9}, "mean_interband_ε2_from_800_to_2500_nm": 24}, "ground_state": {"method": "r²SCAN", "program": "dft", "energy_above_hull_meV_per_atom": 52, "magnetic_order": "none"}, "notes_on_the_results": {"notes": ["The free electrons' plasma energy is 5.29 eV (5.2 across c and 5.5 along c). The mean ε₁ first rises through zero at 2.17 eV, but with an ε₂ of 8.7 that is too damped to count as a plasmon. The lowest zero that is sharp, or has little loss, is the plasmon at 10.50 eV.", "Up to 8 eV, the mean ε₂ of the transitions between bands has a local peak of 14 at 4.5 eV. It is already over 1 at 0.3 eV, the lowest energy that is looked at, so no onset is given. A clear window, in which it stays under 1 just above the plasmon, is looked for only where the plasmon lies under 5 eV.", "At 633 nm, by axis, ε is −0.58 + 7.3i across c and −2.9 + 11i along c. Depending on the polarisation, it reflects 39% across c and 50% along c, a contrast of 11 points.", "Between 0.5 and 5 eV, a small sphere of it in water absorbs with its most prominent peak at 1.80 eV, where its cross-section for each volume is 29 μm² per μm³ and ε is −3.5 + 5.7i for the polarisation that absorbs most. By 5 eV that cross-section has risen further, to 45. The sphere's plasmon needs ε₁ near −3.5 and a small ε₂.", "From 2.09 eV to 2.62 eV, ε₁ is negative for one polarisation and positive for another. But to count as hyperbolic it has to be larger in size than ε₂ in both, and no such range is 0.05 eV wide. Within that stretch it comes nearest at 2.19 eV, where ε is 1.1 + 7.8i across c and −1.6 + 11i along c."]}, "run_times": {"this_property": ["r²SCAN single point with independent-particle optics (8 atoms, 500 k-points, 139 bands, k·p interpolation between the k-points): 1.7 min on 4 vCPUs (AMD EPYC)."]}}